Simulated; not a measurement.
{"material": "amorphous SiO₂/largely crystalline HfO₂ with an oxide layer of 50% C and 50% Sr", "family": "dipole layers between amorphous silica and largely crystalline hafnia", "design": {"dopant": "C", "codopant": "Sr", "share": 50}, "added_cations_1e14_per_cm2": {"C": 3.63, "Sr": 3.63}, "method": "Learned potentials made this structure. NEP89 quenched the two films, and PET-MAD relaxed them, and then, with every mass set to 25 u, melted the middle of the stack at 5000 K, held it at 3200 K for 4.5 ps, cooled it to 1400 K in 9 ps and then to 100 K, and relaxed it. r²SCAN at 500 eV (PAW, Γ point, dipole correction) then relaxed it for up to 12 steps, towards 0.12 eV/Å. Atoms tagged 0 stayed where the potentials put them, and those tagged 2 moved as one body. The undoped stacks' and crystalline oxides' values were calculated beforehand in the DFT code, with the same PAW files. A threshold shift is the vacuum step of a blank, which is the same stack with a layer of HfO₂, less this stack's. In trials with C alone, no chain of bonds joined the silica to the hafnia in 12 of 16 cells. The shift of such a cell is that of two separate faces with the oxide between them, and not of a bonded gate stack. About half of the carbon was free CO₂.", "check_against_measurements": "This method missed its check: for six elements, differences between mean shifts were 0.32 V off, where 0.25 was allowed and predicting no change gives 0.44. That supports a large change's direction, and not its size. The other quantities are unchecked. No measured shift was compared for C. Measured with Sr alone, in other stacks: the most negative of five caps of unknown dose (Kirsch et al., Applied Physics Letters, 2008), whose shifts were 0.25 to 0.6 V in size (Sivasubramani et al., VLSI Symposium 2007).", "limits": "There is no silicon channel, gate metal or fixed charge, and the layer was put at the interface by hand. The potentials have no explicit long-range electrostatics. PET-MAD's energies favour large dipoles more than r²SCAN's do, so it probably exaggerates differences between layers. The slab's free faces can set its gap. The melt's height is fixed by an assumed volume for each oxide, which the added thickness mostly repeats.", "note": "This is one small glass. Its step scatters from glass to glass by 0.6 to 1.2 V, depending on the layer, so only the mean of many is a prediction. A state's shares are as the DFT code divides it among the atoms, and another division would give other shares.", "zero_of_the_shifts": "The blank only adds HfO₂ to HfO₂, which should shift nothing, yet its vacuum step lies 0.26 ± 0.05 V from that of the stack with no layer, for an unknown cause. So the zero of these shifts is unsure by about that much, and those from the blank were mostly more negative than the measured ones.", "threshold_shift_of_all_cells_V": {"mean": -0.908, "standard_error": 0.102, "cells": 125, "mean_from_the_stack_with_no_layer": -0.639}, "r2SCAN": {"vacuum_step_hafnia_less_silica_eV": 0.538, "slab_gap_eV": 3.671, "highest_filled_state_shares": {"Si": 0.0, "O": 0.96, "Hf": 0.04, "Sr": 0.0, "C": 0.0}, "lowest_empty_state_shares": {"Si": 0.29, "O": 0.69, "Hf": 0.0, "Sr": 0.01, "C": 0.0}, "threshold_shift_V": -2.513, "largest_force_left_eV_per_angstrom": 0.059, "dopants": {"C": {"effective_coordination_number": 2.72, "oxygen_bond_angstrom": 1.253, "share_of_its_oxygens_on_Si": 0.0, "share_of_its_oxygens_on_Hf": 0.45}, "Sr": {"effective_coordination_number": 5.29, "oxygen_bond_angstrom": 2.521, "share_of_its_oxygens_on_Si": 0.05, "share_of_its_oxygens_on_Hf": 0.68}}, "Si_O_Si_bridges": 47, "oxygens_on_one_Si": 2, "O_O_bonds": 0}, "structure_from_the_learned_potentials": {"cell_angstrom": [10.5, 10.5, 30.0], "elements": "Si Si O O O Si O Si Si O O Si O O Si O O O O O O Si O O Si Si Si Si O O O Si O O O O Si O Si O O O O O Si O O O Si O O Si O Si O O Si O O O Si O Si O O O O O Si O Si O O O O Hf O Hf O Hf O O Hf O Hf Hf O O Hf O O O Hf O Hf O Hf O O O Hf O Hf O Hf Hf O Hf O O O O O O O O O O O O Hf O O O O Hf Hf O O Hf O O O Hf Hf Hf O Hf O O Hf O O O Sr C O O O Sr O O O O O O C O C Sr Sr O C O", "tags": "01101100010001111011011010111101100111011111110010010011101000001100010021211111222212222112121221111122111221211121212122121212122221222111221111111111111111111111", "positions_angstrom": [[5.265, 9.789, 6.356], [7.581, 5.754, 9.369], [1.32, 5.837, 13.684], [4.364, 3.748, 6.761], [8.682, 5.318, 10.506], [1.288, 4.486, 12.826], [2.082, 4.79, 7.412], [4.171, 7.804, 8.37], [0.012, 1.104, 7.083], [3.609, 9.605, 12.098], [4.382, 6.175, 8.089], [0.307, 8.926, 6.092], [2.952, 1.602, 7.566], [0.282, 9.505, 19.134], [9.5, 8.249, 11.525], [8.07, 3.549, 13.299], [6.58, 5.533, 12.473], [5.263, 8.869, 7.734], [9.608, 2.968, 11.177], [9.722, 9.668, 12.221], [6.665, 4.502, 8.882], [4.005, 8.14, 11.518], [1.79, 2.929, 9.307], [0.81, 10.486, 6.195], [10.472, 0.12, 13.29], [8.231, 9.89, 6.328], [1.588, 7.215, 12.886], [6.74, 6.973, 11.783], [2.758, 3.874, 12.749], [1.4, 0.571, 12.568], [0.596, 0.721, 8.581], [6.737, 3.924, 12.49], [0.22, 3.498, 13.514], [3.448, 6.298, 5.72], [4.139, 8.991, 5.43], [8.12, 7.684, 12.208], [2.786, 0.463, 11.748], [6.818, 3.142, 11.04], [2.056, 1.378, 8.899], [2.939, 7.036, 11.976], [9.315, 8.28, 9.922], [1.858, 8.333, 13.955], [6.622, 6.795, 10.176], [5.361, 3.393, 13.167], [10.012, 4.38, 10.459], [3.852, 1.598, 12.182], [1.498, 8.148, 5.3], [10.365, 4.466, 8.888], [9.432, 2.824, 12.8], [6.758, 9.815, 5.67], [2.825, 8.132, 7.511], [5.791, 3.461, 9.804], [8.307, 6.558, 8.181], [2.994, 7.885, 5.903], [4.062, 8.131, 9.924], [2.657, 0.539, 10.133], [4.077, 3.205, 12.179], [8.932, 0.849, 6.72], [0.328, 7.428, 11.89], [9.318, 9.075, 5.402], [3.603, 5.219, 6.981], [0.397, 2.699, 6.973], [4.455, 2.186, 7.368], [5.073, 0.924, 6.531], [4.448, 3.834, 10.696], [0.78, 4.871, 11.326], [5.297, 2.321, 8.767], [10.45, 8.149, 7.51], [1.056, 3.74, 8.081], [5.487, 7.939, 12.199], [9.045, 8.014, 8.339], [8.076, 9.159, 7.761], [2.054, 5.749, 24.64], [3.922, 9.981, 18.824], [9.049, 5.749, 24.636], [5.551, 8.65, 19.31], [3.53, 10.221, 15.455], [3.773, 5.958, 20.497], [3.434, 2.562, 15.595], [7.184, 0.645, 20.57], [9.043, 2.939, 24.696], [2.048, 0.498, 24.646], [0.3, 1.79, 24.274], [0.304, 0.537, 22.69], [7.45, 5.871, 20.552], [9.056, 9.628, 23.176], [9.054, 0.5, 24.648], [0.3, 3.263, 22.888], [3.802, 7.039, 24.272], [7.444, 2.234, 19.476], [1.789, 7.107, 20.262], [5.551, 8.188, 24.699], [2.118, 8.696, 18.986], [5.547, 0.498, 24.632], [1.819, 9.315, 15.702], [7.309, 0.531, 22.69], [2.052, 4.376, 23.169], [9.047, 6.936, 20.022], [2.518, 4.588, 15.921], [2.067, 7.898, 17.079], [5.646, 3.334, 19.407], [5.444, 1.884, 20.874], [9.047, 4.374, 23.17], [7.287, 5.785, 22.69], [0.171, 5.888, 20.524], [3.791, 0.759, 20.571], [0.513, 4.73, 18.953], [5.544, 4.378, 23.173], [2.054, 2.941, 24.697], [1.792, 0.064, 17.325], [2.052, 8.191, 24.698], [3.883, 7.422, 19.04], [2.18, 9.818, 20.926], [3.848, 2.075, 18.892], [7.306, 8.509, 22.887], [2.105, 1.864, 20.809], [5.547, 5.746, 24.651], [9.036, 10.418, 21.041], [3.789, 0.529, 22.685], [2.115, 4.614, 21.027], [5.552, 9.62, 23.169], [5.544, 2.939, 24.697], [7.002, 4.848, 18.947], [3.802, 8.505, 22.879], [5.468, 9.835, 21.027], [3.796, 1.789, 24.266], [1.912, 3.295, 19.366], [3.798, 3.253, 22.871], [9.044, 4.583, 21.093], [7.301, 7.038, 24.274], [0.304, 8.509, 22.877], [0.306, 5.786, 22.685], [7.294, 3.259, 22.877], [0.409, 0.497, 20.488], [0.304, 7.042, 24.268], [2.053, 9.627, 23.171], [3.806, 5.782, 22.688], [3.477, 1.061, 17.091], [5.46, 4.615, 21.044], [6.189, 7.674, 17.499], [7.297, 1.792, 24.268], [9.056, 8.189, 24.7], [2.034, 2.821, 17.233], [5.829, 7.139, 20.563], [8.971, 10.088, 17.435], [6.471, 1.844, 16.809], [5.998, 2.947, 17.278], [7.714, 1.659, 16.638], [0.188, 2.008, 19.209], [8.98, 3.517, 18.239], [9.839, 7.712, 16.38], [9.448, 5.437, 16.293], [7.218, 8.948, 15.954], [0.14, 10.18, 14.828], [5.414, 7.768, 15.427], [3.794, 4.64, 18.98], [2.657, 3.396, 16.205], [9.379, 1.324, 13.304], [9.652, 6.572, 16.341], [3.943, 6.242, 16.921], [5.535, 9.991, 14.299], [7.103, 9.9, 18.982], [6.296, 8.136, 16.283], [5.612, 0.906, 16.495]]}, "structure_after_r2SCAN": {"cell_angstrom": [10.5, 10.5, 30.0], "elements": "Si Si O O O Si O Si Si O O Si O O Si O O O O O O Si O O Si Si Si Si O O O Si O O O O Si O Si O O O O O Si O O O Si O O Si O Si O O Si O O O Si O Si O O O O O Si O Si O O O O Hf O Hf O Hf O O Hf O Hf Hf O O Hf O O O Hf O Hf O Hf O O O Hf O Hf O Hf Hf O Hf O O O O O O O O O O O O Hf O O O O Hf Hf O O Hf O O O Hf Hf Hf O Hf O O Hf O O O Sr C O O O Sr O O O O O O C O C Sr Sr O C O", "tags": "01101100010001111011011010111101100111011111110010010011101000001100010021211111222212222112121221111122111221211121212122121212122221222111221111111111111111111111", "positions_angstrom": [[5.265, 9.789, 6.356], [7.573, 5.759, 9.365], [1.255, 5.976, 13.64], [4.364, 3.748, 6.761], [8.668, 5.325, 10.494], [1.285, 4.61, 12.81], [2.082, 4.79, 7.412], [4.171, 7.804, 8.37], [0.012, 1.104, 7.083], [3.665, 9.678, 12.057], [4.382, 6.175, 8.089], [0.307, 8.926, 6.092], [2.952, 1.602, 7.566], [0.442, 9.896, 18.911], [9.529, 8.285, 11.504], [8.089, 3.627, 13.265], [6.539, 5.555, 12.423], [5.263, 8.869, 7.734], [9.639, 3.003, 11.167], [9.622, 9.715, 12.212], [6.665, 4.502, 8.882], [4.059, 8.199, 11.518], [1.792, 2.929, 9.301], [0.81, 10.486, 6.195], [10.432, 0.165, 13.246], [8.231, 9.89, 6.328], [1.636, 7.342, 12.871], [6.77, 6.998, 11.76], [2.77, 4.045, 12.692], [1.357, 0.568, 12.484], [0.596, 0.721, 8.581], [6.738, 3.954, 12.47], [0.25, 3.578, 13.492], [3.448, 6.298, 5.72], [4.139, 8.991, 5.43], [8.201, 7.604, 12.177], [2.776, 0.495, 11.727], [6.828, 3.139, 11.03], [2.056, 1.378, 8.899], [3.02, 7.092, 12.025], [9.313, 8.314, 9.904], [1.887, 8.493, 13.896], [6.631, 6.821, 10.149], [5.371, 3.404, 13.139], [10.012, 4.416, 10.456], [3.762, 1.692, 12.16], [1.498, 8.148, 5.3], [10.365, 4.466, 8.888], [9.458, 2.897, 12.793], [6.758, 9.815, 5.67], [2.825, 8.132, 7.511], [5.794, 3.464, 9.808], [8.307, 6.558, 8.181], [2.994, 7.885, 5.903], [4.054, 8.147, 9.915], [2.676, 0.536, 10.106], [4.056, 3.28, 12.183], [8.932, 0.849, 6.72], [0.442, 7.592, 11.794], [9.318, 9.075, 5.402], [3.603, 5.219, 6.981], [0.397, 2.699, 6.973], [4.455, 2.186, 7.368], [5.073, 0.924, 6.531], [4.46, 3.867, 10.682], [0.758, 4.965, 11.306], [5.297, 2.321, 8.767], [10.45, 8.149, 7.51], [1.056, 3.74, 8.081], [5.56, 8.02, 12.137], [9.045, 8.014, 8.339], [8.076, 9.159, 7.761], [2.177, 6.113, 24.43], [3.993, 10.306, 18.61], [9.172, 6.113, 24.426], [5.664, 9.0, 19.104], [3.709, 10.37, 15.352], [3.911, 6.265, 20.314], [3.508, 2.727, 15.28], [7.308, 0.983, 20.357], [9.166, 3.304, 24.486], [2.171, 0.862, 24.436], [0.423, 2.154, 24.064], [0.427, 0.901, 22.48], [7.586, 6.211, 20.332], [9.179, 9.992, 22.966], [9.177, 0.864, 24.438], [0.423, 3.627, 22.678], [3.924, 7.403, 24.062], [7.574, 2.569, 19.266], [1.9, 7.44, 20.154], [5.674, 8.553, 24.489], [2.232, 8.985, 18.927], [5.67, 0.862, 24.422], [1.934, 9.589, 15.609], [7.432, 0.896, 22.48], [2.175, 4.74, 22.959], [9.183, 7.268, 19.78], [2.878, 4.863, 15.568], [2.148, 8.227, 16.99], [5.781, 3.665, 19.187], [5.569, 2.242, 20.665], [9.17, 4.738, 22.96], [7.41, 6.149, 22.48], [0.276, 6.202, 20.311], [3.919, 1.114, 20.368], [0.654, 5.089, 18.706], [5.667, 4.742, 22.963], [2.177, 3.305, 24.487], [1.837, 0.531, 16.988], [2.174, 8.555, 24.488], [3.997, 7.745, 18.902], [2.3, 10.176, 20.736], [3.985, 2.393, 18.673], [7.429, 8.873, 22.677], [2.24, 2.223, 20.585], [5.67, 6.111, 24.441], [9.163, 10.784, 20.808], [3.912, 0.894, 22.475], [2.242, 4.946, 20.799], [5.675, 9.984, 22.959], [5.667, 3.303, 24.487], [7.132, 5.18, 18.724], [3.925, 8.869, 22.669], [5.577, 10.188, 20.805], [3.919, 2.153, 24.056], [2.052, 3.654, 19.134], [3.921, 3.617, 22.661], [9.178, 4.923, 20.872], [7.424, 7.402, 24.064], [0.427, 8.873, 22.667], [0.429, 6.15, 22.475], [7.417, 3.623, 22.668], [0.53, 0.878, 20.275], [0.427, 7.406, 24.058], [2.176, 9.991, 22.961], [3.929, 6.146, 22.478], [3.606, 1.35, 16.9], [5.592, 4.968, 20.821], [6.252, 7.99, 17.294], [7.42, 2.156, 24.058], [9.179, 8.553, 24.49], [2.275, 3.235, 16.994], [6.012, 7.507, 20.336], [9.106, 10.346, 17.226], [6.61, 2.148, 16.587], [6.126, 3.246, 17.053], [7.854, 1.968, 16.422], [0.33, 2.376, 18.98], [9.107, 3.829, 18.021], [9.901, 7.808, 16.266], [9.435, 5.56, 15.944], [7.367, 9.186, 15.746], [0.122, 10.264, 14.776], [5.6, 7.967, 15.179], [3.929, 4.975, 18.768], [2.886, 3.674, 15.908], [9.372, 1.394, 13.263], [9.68, 6.682, 16.115], [4.052, 6.586, 16.762], [5.696, 10.279, 14.179], [7.215, 10.239, 18.764], [6.433, 8.38, 16.063], [5.756, 1.204, 16.27]]}, "run_times": ["melt and quench of 2 cells with the learned potential PET-MAD, 64 runs (164 atoms): 3,120 to 6,365 s each on 4 vCPUs (AMD EPYC, Intel Xeon).", "r²SCAN relaxation, 126 runs (164 atoms): 110 to 1,113 s each on 16 vCPUs (AMD EPYC, Intel Xeon).", "HSE06 single point, 4 runs (164 atoms): 417 to 576 s each on 16 vCPUs (AMD EPYC)."]}